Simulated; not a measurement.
{"material": "Rh(111) on LaOCl(001) (matlockite structure)", "family": "metal films on oxides and halides", "design": {"metal": "Rh(111)", "substrate": "LaOCl(001)"}, "interface": "Rh(111) on LaOCl(001) (matlockite structure)", "metal_structure": "fcc", "model": "A clean film on a clean face, at 0 K. It is strained to a common cell with at least six of its atoms to a layer, and never to a smaller one or a multiple of that, even where the two lattices match, so it usually meets the face at many different sites. The work of adhesion is the work to part them, or twice the metal's surface energy if that is less. The contact angle follows from it by the Young–Dupré equation.", "method": "r²SCAN+rVV10 with PAW at 450 eV, in the DFT code. The learned potential PET-MAD searched for the face's reconstruction and the film's placing, and DFT relaxed the lowest that it found, with the ceramic's lower half held and the film's outer layers rigid. There is no dipole correction. Each material's crystal and surface energy, and an insulator's band edges, were calculated once beforehand, and aren't among this design's timed runs.", "check_against_measurements": {"summary": "The work of adhesion was compared with published wetting, mostly read at second hand (Harding 1970, Ogino 1973, Li 1992, Gladkikh 2015, and others). Nearly all is of liquid drops, whose works were divided by 0.78, the median ratio of the liquids' measured tensions to the calculated surface energies. On 46 pairs, changes were 0.73 J/m² off, against 0.84 for predicting none, but changes of substrate alone were no better than predicting none, and Fe, Co and Ni on silica came out about 1 J/m² too low. So the least change is supported only for a change of metal. A single contact angle, fitted to all pairs, does better, at 0.60. Pairs that reacted in the laboratory were left out, though some are allowed here, such as Ti on MgO. The angle was not scored, and the height and the barrier are unchecked. Three pairs that were found later, on Y₂O₃ and BaTiO₃, were missed by 0.4 to 0.6 J/m², and leave those figures nearly as they are. Only 16 of the listed crystals were compared, so the rest are unchecked, as are films of Sb, Bi and compounds.", "properties": {"work of adhesion": {"bar": "missed, with an error in a change of 0.73 J/m² where at most 0.45 was allowed, and 73% of signs right where 80% were needed", "least_change_taken_as_resolved": "0.8 J/m²"}}, "failed": {"a work of adhesion's change between two substrates": "an error in a change of 0.68 J/m², against a bar of 0.45 and 0.60 for predicting no change"}}, "work_of_adhesion_J_per_m2": 0.65, "work_to_part_J_per_m2": 0.65, "work_to_part_before_sides_relax_J_per_m2": 0.75, "work_to_part_by_PET_MAD_J_per_m2": 0.21, "given_back_as_sides_relax_J_per_m2": {"film": 0.05, "ceramic": 0.05}, "contact_angle_degrees": 139, "metal_surface_energy_J_per_m2": 2.67, "ceramic_surface_energy_mean_of_both_faces_J_per_m2": 0.38, "first_layer_above_highest_ceramic_atom_angstrom": 2.45, "first_layer_to_nearest_ceramic_atom": {"Rh–Cl": {"least_angstrom": 2.44, "mean_angstrom": 2.98, "film_atoms": 17, "film_atoms_near_the_least": 6, "near_means_within_angstrom": 0.35}, "Rh–La": {"least_angstrom": 3.82, "mean_angstrom": 4.07, "film_atoms": 17, "film_atoms_near_the_least": 10, "near_means_within_angstrom": 0.35}, "Rh–O": {"least_angstrom": 4.94, "mean_angstrom": 5.08, "film_atoms": 17, "film_atoms_near_the_least": 17, "near_means_within_angstrom": 0.35}}, "in_the_top_angstrom_of_a_cell_of_the_bare_face": "1 Cl", "area_angstrom2": 100.9, "film_principal_strains": [0.0079, -0.052], "angle_as_laid_between_film_shortest_in_plane_bond_and_face_shortest_repeat_degrees": 10.3, "k_mesh": [3, 3, 1], "electron_barrier_with_HSE06_edges_eV": 2.1, "ceramic_HSE06_gap_on_its_mesh_eV": 5.64, "barrier_range_over_the_middle_atoms_eV": 0.12, "barrier_definition": "The bulk's HSE06 conduction edge, lined up on the electrostatic potential at the slab's middle atoms, less the slab's r²SCAN+rVV10 Fermi level. The range is the span of those atoms' line-ups. That span is between single sites of a thin, relaxed slab, and isn't the mean's error. In 173 test designs the innermost atoms alone moved the mean by at most about 0.25 eV.", "bulk_HSE06_and_r2SCAN_edges_seconds_on_16_CPUs": 13, "crystals": ["LaOCl is indexed in P4/nmm, with a = 4.102 Å, c = 6.897 Å, as DFT relaxed it. It started from the Crystallography Open Database's entry 2101549, which PET-MAD relaxed first."], "structure_relaxed_by_PET_MAD": {"cell_angstrom": [[4.102, 8.203, 0.0], [-8.203, 8.203, 0.0], [0.0, 0.0, 32.053]], "elements": ["Cl", "Cl", "Cl", "Cl", "Cl", "Cl", "La", "La", "La", "La", "La", "La", "O", "O", "O", "O", "O", "O", "O", "O", "O", "O", "O", "O", "La", "La", "La", "La", "La", "La", "Cl", "Cl", "Cl", "Cl", "Cl", "Cl", "Cl", "Cl", "Cl", "Cl", "Cl", "Cl", "La", "La", "La", "La", "La", "La", "O", "O", "O", "O", "O", "O", "O", "O", "O", "O", "O", "O", "La", "La", "La", "La", "La", "La", "Cl", "Cl", "Cl", "Cl", "Cl", "Cl", "Rh", "Rh", "Rh", "Rh", "Rh", "Rh", "Rh", "Rh", "Rh", "Rh", "Rh", "Rh", "Rh", "Rh", "Rh", "Rh", "Rh", "Rh", "Rh", "Rh", "Rh", "Rh", "Rh", "Rh", "Rh", "Rh", "Rh", "Rh", "Rh", "Rh", "Rh", "Rh", "Rh", "Rh", "Rh", "Rh", "Rh", "Rh", "Rh", "Rh", "Rh", "Rh", "Rh", "Rh", "Rh", "Rh", "Rh", "Rh", "Rh", "Rh", "Rh", "Rh", "Rh", "Rh", "Rh", "Rh", "Rh", "Rh", "Rh", "Rh", "Rh", "Rh", "Rh", "Rh", "Rh", "Rh", "Rh", "Rh"], "positions_angstrom": [[-2.052, 4.1, 5.5], [-2.052, 8.202, 5.5], [-2.052, 12.303, 5.5], [-6.153, 8.202, 5.5], [2.05, 4.1, 5.5], [2.05, 8.202, 5.5], [-4.103, 6.151, 6.896], [-4.103, 10.253, 6.896], [-4.103, 14.354, 6.896], [-0.002, 2.05, 6.896], [-0.002, 6.151, 6.896], [-0.002, 10.253, 6.896], [-0.002, 12.303, 8.108], [-4.103, 8.202, 8.108], [-4.103, 12.303, 8.108], [4.1, 8.202, 8.108], [-0.002, 4.1, 8.108], [-0.002, 8.202, 8.108], [-2.052, 6.151, 8.108], [-2.052, 10.253, 8.108], [-2.052, 14.354, 8.108], [-6.154, 10.253, 8.108], [2.049, 6.151, 8.108], [2.049, 10.253, 8.108], [-2.052, 4.1, 9.319], [-2.052, 8.202, 9.319], [-2.052, 12.303, 9.319], [-6.154, 8.202, 9.319], [2.049, 4.1, 9.319], [2.049, 8.202, 9.319], [-4.102, 6.152, 10.651], [-4.102, 10.254, 10.651], [-4.102, 14.355, 10.651], [-0.0, 2.051, 10.651], [0.0, 6.152, 10.651], [-0.0, 10.254, 10.651], [-2.051, 4.086, 12.501], [-2.047, 8.201, 12.51], [-2.042, 12.29, 12.516], [-6.134, 8.179, 12.512], [2.076, 4.089, 12.503], [2.063, 8.187, 12.504], [-4.086, 6.126, 13.864], [-4.081, 10.233, 13.871], [-4.077, 14.329, 13.866], [0.025, 2.026, 13.84], [0.02, 6.128, 13.839], [0.012, 10.226, 13.859], [0.012, 12.267, 15.085], [-4.079, 8.176, 15.101], [-4.069, 12.288, 15.099], [4.131, 8.187, 15.082], [0.026, 4.078, 15.049], [0.019, 8.17, 15.08], [-2.026, 6.13, 15.056], [-2.033, 10.229, 15.115], [-2.021, 14.326, 15.114], [-6.13, 10.226, 15.068], [2.073, 6.132, 15.074], [2.077, 10.222, 15.062], [-2.023, 4.073, 16.281], [-2.026, 8.166, 16.307], [-2.025, 12.277, 16.328], [-6.133, 8.182, 16.31], [2.065, 4.08, 16.302], [2.074, 8.179, 16.294], [-3.966, 6.06, 17.548], [-4.176, 10.255, 17.538], [-4.112, 14.395, 17.524], [0.036, 2.111, 17.536], [-0.008, 6.06, 17.55], [0.086, 10.161, 17.534], [-8.129, 24.567, 20.043], [-9.082, 26.979, 19.854], [-1.857, 21.199, 20.007], [-3.524, 19.244, 19.852], [-4.508, 21.669, 19.92], [-5.496, 24.095, 20.012], [-6.431, 26.5, 20.01], [-7.396, 28.904, 20.034], [-8.36, 31.318, 19.882], [-2.799, 23.599, 19.998], [-3.792, 26.013, 19.914], [-4.767, 28.433, 20.026], [-9.825, 22.64, 19.998], [-10.772, 25.05, 20.028], [-1.134, 25.529, 20.015], [-6.202, 19.741, 20.011], [-7.175, 22.159, 19.898], [-8.367, 23.069, 22.19], [-9.335, 25.482, 22.192], [-10.299, 27.871, 22.074], [-3.787, 17.761, 22.206], [-4.732, 20.182, 22.123], [-5.72, 22.577, 22.146], [-6.672, 24.995, 22.196], [-7.651, 27.41, 22.185], [-8.616, 29.817, 22.2], [-3.057, 22.101, 22.201], [-4.018, 24.521, 22.164], [-4.987, 26.927, 22.182], [-5.952, 29.34, 22.192], [-11.028, 23.543, 22.163], [-1.362, 24.026, 22.129], [-2.332, 26.446, 22.186], [-7.395, 20.657, 22.18], [-8.604, 21.582, 24.366], [-9.57, 23.994, 24.366], [-10.535, 26.407, 24.366], [-4.02, 16.274, 24.366], [-4.986, 18.686, 24.366], [-5.95, 21.099, 24.366], [-6.916, 23.512, 24.366], [-7.881, 25.924, 24.366], [-8.846, 28.337, 24.366], [-3.297, 20.617, 24.366], [-4.262, 23.029, 24.366], [-5.227, 25.442, 24.366], [-6.192, 27.855, 24.366], [-7.157, 30.267, 24.366], [-1.608, 22.547, 24.366], [-2.573, 24.96, 24.366], [-3.538, 27.372, 24.366], [-8.122, 24.477, 26.553], [-9.087, 26.89, 26.553], [-1.849, 21.099, 26.553], [-3.538, 19.169, 26.553], [-4.503, 21.582, 26.553], [-5.468, 23.994, 26.553], [-6.433, 26.407, 26.553], [-7.398, 28.82, 26.553], [-8.363, 31.232, 26.553], [-2.814, 23.512, 26.553], [-3.779, 25.924, 26.553], [-4.744, 28.337, 26.553], [-9.811, 22.547, 26.553], [-10.776, 24.96, 26.553], [-1.125, 25.442, 26.553], [-6.192, 19.652, 26.553], [-7.157, 22.064, 26.553]]}, "structure_relaxed_by_DFT": {"cell_angstrom": [[4.102, 8.203, 0.0], [-8.203, 8.203, 0.0], [0.0, 0.0, 32.053]], "elements": ["Cl", "Cl", "Cl", "Cl", "Cl", "Cl", "La", "La", "La", "La", "La", "La", "O", "O", "O", "O", "O", "O", "O", "O", "O", "O", "O", "O", "La", "La", "La", "La", "La", "La", "Cl", "Cl", "Cl", "Cl", "Cl", "Cl", "Cl", "Cl", "Cl", "Cl", "Cl", "Cl", "La", "La", "La", "La", "La", "La", "O", "O", "O", "O", "O", "O", "O", "O", "O", "O", "O", "O", "La", "La", "La", "La", "La", "La", "Cl", "Cl", "Cl", "Cl", "Cl", "Cl", "Rh", "Rh", "Rh", "Rh", "Rh", "Rh", "Rh", "Rh", "Rh", "Rh", "Rh", "Rh", "Rh", "Rh", "Rh", "Rh", "Rh", "Rh", "Rh", "Rh", "Rh", "Rh", "Rh", "Rh", "Rh", "Rh", "Rh", "Rh", "Rh", "Rh", "Rh", "Rh", "Rh", "Rh", "Rh", "Rh", "Rh", "Rh", "Rh", "Rh", "Rh", "Rh", "Rh", "Rh", "Rh", "Rh", "Rh", "Rh", "Rh", "Rh", "Rh", "Rh", "Rh", "Rh", "Rh", "Rh", "Rh", "Rh", "Rh", "Rh", "Rh", "Rh", "Rh", "Rh", "Rh", "Rh", "Rh", "Rh"], "positions_angstrom": [[-2.052, 4.1, 5.5], [-2.052, 8.202, 5.5], [-2.052, 12.303, 5.5], [-6.153, 8.202, 5.5], [2.05, 4.1, 5.5], [2.05, 8.202, 5.5], [-4.103, 6.151, 6.896], [-4.103, 10.253, 6.896], [-4.103, 14.354, 6.896], [-0.002, 2.05, 6.896], [-0.002, 6.151, 6.896], [-0.002, 10.253, 6.896], [-0.002, 12.303, 8.108], [-4.103, 8.202, 8.108], [-4.103, 12.303, 8.108], [4.1, 8.202, 8.108], [-0.002, 4.1, 8.108], [-0.002, 8.202, 8.108], [-2.052, 6.151, 8.108], [-2.052, 10.253, 8.108], [-2.052, 14.354, 8.108], [-6.154, 10.253, 8.108], [2.049, 6.151, 8.108], [2.049, 10.253, 8.108], [-2.052, 4.1, 9.319], [-2.052, 8.202, 9.319], [-2.052, 12.303, 9.319], [-6.154, 8.202, 9.319], [2.049, 4.1, 9.319], [2.049, 8.202, 9.319], [-4.102, 6.152, 10.651], [-4.102, 10.254, 10.651], [-4.102, 14.355, 10.651], [0.0, 2.051, 10.651], [0.0, 6.152, 10.651], [0.0, 10.254, 10.651], [-2.061, 4.09, 12.47], [-2.051, 8.207, 12.481], [-2.042, 12.296, 12.487], [-6.134, 8.184, 12.48], [2.076, 4.098, 12.469], [2.057, 8.195, 12.471], [-4.091, 6.136, 13.819], [-4.083, 10.245, 13.819], [-4.078, 14.347, 13.812], [0.018, 2.038, 13.781], [0.011, 6.138, 13.782], [0.004, 10.235, 13.813], [0.002, 12.274, 15.036], [-4.086, 8.189, 15.045], [-4.074, 12.307, 15.033], [4.123, 8.203, 15.017], [0.014, 4.087, 14.975], [0.007, 8.173, 15.022], [-2.037, 6.135, 14.997], [-2.043, 10.241, 15.065], [-2.026, 14.342, 15.062], [-6.136, 10.243, 14.994], [2.063, 6.147, 15.007], [2.066, 10.23, 15.005], [-2.024, 4.075, 16.222], [-2.031, 8.169, 16.253], [-2.035, 12.292, 16.273], [-6.14, 8.208, 16.251], [2.057, 4.096, 16.227], [2.066, 8.187, 16.229], [-3.954, 6.087, 17.506], [-4.204, 10.293, 17.484], [-4.122, 14.434, 17.467], [0.059, 2.122, 17.476], [-0.025, 6.024, 17.493], [0.07, 10.138, 17.484], [-8.135, 24.568, 20.02], [-9.08, 26.971, 19.836], [-1.866, 21.187, 19.99], [-3.549, 19.231, 19.854], [-4.507, 21.681, 19.889], [-5.506, 24.096, 19.994], [-6.439, 26.489, 20.0], [-7.403, 28.901, 20.007], [-8.366, 31.304, 19.858], [-2.808, 23.602, 19.985], [-3.807, 26.022, 19.868], [-4.774, 28.432, 20.005], [-9.836, 22.632, 19.987], [-10.776, 25.038, 20.006], [-1.147, 25.526, 19.992], [-6.208, 19.741, 19.994], [-7.194, 22.153, 19.883], [-8.373, 23.078, 22.183], [-9.342, 25.489, 22.165], [-10.307, 27.889, 22.078], [-3.79, 17.769, 22.178], [-4.747, 20.19, 22.114], [-5.724, 22.593, 22.126], [-6.681, 25.005, 22.18], [-7.655, 27.421, 22.174], [-8.622, 29.824, 22.168], [-3.061, 22.109, 22.171], [-4.028, 24.528, 22.144], [-4.99, 26.937, 22.173], [-5.961, 29.347, 22.176], [-11.036, 23.559, 22.149], [-1.37, 24.036, 22.132], [-2.34, 26.456, 22.155], [-7.401, 20.666, 22.159], [-8.608, 21.589, 24.34], [-9.573, 24.002, 24.34], [-10.538, 26.414, 24.34], [-4.024, 16.281, 24.34], [-4.989, 18.694, 24.34], [-5.954, 21.106, 24.34], [-6.919, 23.519, 24.34], [-7.884, 25.932, 24.34], [-8.849, 28.344, 24.34], [-3.3, 20.624, 24.34], [-4.265, 23.036, 24.34], [-5.23, 25.449, 24.34], [-6.195, 27.862, 24.34], [-7.16, 30.274, 24.34], [-1.611, 22.554, 24.34], [-2.576, 24.967, 24.34], [-3.542, 27.379, 24.34], [-8.126, 24.484, 26.527], [-9.091, 26.897, 26.527], [-1.853, 21.106, 26.527], [-3.541, 19.176, 26.527], [-4.506, 21.589, 26.527], [-5.472, 24.002, 26.527], [-6.437, 26.414, 26.527], [-7.402, 28.827, 26.527], [-8.367, 31.24, 26.527], [-2.818, 23.519, 26.527], [-3.783, 25.932, 26.527], [-4.748, 28.344, 26.527], [-9.814, 22.554, 26.527], [-10.779, 24.967, 26.527], [-1.129, 25.449, 26.527], [-6.195, 19.659, 26.527], [-7.16, 22.072, 26.527]]}, "run_times": ["search of a film's placings with PET-MAD (140 atoms): 72 s on 16 vCPUs (Intel Xeon).", "r²SCAN+rVV10 relaxation of a slab, 5 runs (68 to 140 atoms): 65 to 502 s each on 16 vCPUs (AMD EPYC, Intel Xeon).", "r²SCAN+rVV10 levels of a slab (140 atoms): 138 s on 16 vCPUs (AMD EPYC)."]}